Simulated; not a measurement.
{"formula": "Ba2AlMoO6", "space_group": "I4/mmm", "property": "relaxed structure and formation energy", "method": {"name": "r²SCAN+U (U = 2.7 eV on Mo)", "program": "dft", "known_error": "On oxides and halides with a U in our tests, it missed measured formation enthalpies by 0.03 eV per atom and volumes by 1% on average. Its competing phases and elements may have used any of our builds. Put on one zero, their energies agreed within 0.13 meV per atom in nine of ten, but about one magnetic run in fifty ended in another state."}, "notes": ["The hull is built from a list of measured and predicted phases of these elements, in the same method. Most of those were relaxed by a learned potential and then loosely by DFT, which in a few left the potential's cell as it was.", "The energies of the metals with a U, and of O₂, F₂ and Cl₂, each have a shift that is fitted to measured formation enthalpies.", "A label such as O1 counts that element's sites, in the structure's order.", "The formation energy is relative to bcc Ba, fcc Al, Mo's fitted energy and O₂'s fitted energy.", "Our list of phases has no other structure of this formula, so none was compared.", "Its gap is called direct or indirect in the zone of the magnetic cell, which is twice as large as the crystal's primitive cell and folds its bands.", "The gap in r²SCAN+U may be too narrow, but a U on Mo or W can also open a gap in a crystal that is really a metal.", "r²SCAN+U can choose the wrong magnetic order, or give one to a crystal that really has none.", "A U can give moments to a compound with one d electron that really has none, as it does the metal SrVO₃, and VO₂, whose ions really pair."], "caution": "Some of these results are doubtful; see the notes after them.", "structure": {"cell": {"a": 5.653, "c": 7.846}, "sites": [["Ba", "4d", 0, 0.5, 0.25], ["Al", "2a", 0, 0, 0], ["Mo", "2b", 0, 0, 0.5], ["O", "4e", 0, 0, 0.2555], ["O", "8h", 0.2443, 0.2443, 0]], "relaxed_in": "r²SCAN+U (U = 2.7 eV on Mo)", "before_relaxation": {"source": "a calculated one from the Alexandria database", "space_group": "I4/mmm", "cell": {"a": 5.724, "c": 7.962}, "sites": [["Ba", "4d", 0, 0.5, 0.25], ["Al", "2a", 0, 0, 0], ["Mo", "2b", 0, 0, 0.5], ["O", "4e", 0, 0, 0.2541], ["O", "8h", 0.2438, 0.2438, 0]]}}, "values": {"formation_energy_eV_per_atom": -2.904, "energy_above_hull_meV_per_atom": 59, "band_gap_eV": 0.86, "gap_is_direct": true, "least_direct_gap_eV": 0.86, "density_g_per_cm3": 6.54, "volume_Å3_per_atom": 12.54, "magnetic_order": "antiferromagnetic", "kind_of_order_is_decided_in_this_method": true, "net_moment_μB_per_formula_unit": 0.0, "dimensions_of_bonding": 3, "is_polar": false, "nearest_neighbours_Å": {"Mo–O": 1.92, "Al–O": 1.95, "Ba–O": 2.8}, "neighbours": {"Ba": "12 O (8 at 2.80 and 4 at 2.83 Å) [BaO₁₂ cuboctahedron]", "Al": "6 O (4 at 1.95 and 2 at 2.00 Å) [AlO₆ octahedron]", "Mo": "6 O (2 at 1.92 and 4 at 2.04 Å) [MoO₆ octahedron]", "O1": "1 Mo at 1.92 Å, 1 Al at 2.00 Å (Mo–O–Al 180°) and 4 Ba at 2.83 Å", "O2": "1 Al at 1.95 Å, 1 Mo at 2.04 Å (Al–O–Mo 180°) and 4 Ba at 2.80 Å"}, "shortest_distances_of_other_pairs_Å": {"Ba–Al": 3.44, "Ba–Mo": 3.44, "Ba–Ba": 3.92, "Al–Mo": 3.92}, "lowest_mixture_of_other_formulas": [{"formula": "Ba2MoO5", "space_group": "Pna2_1", "share_of_atoms": 0.4, "formation_energy_eV_per_atom": -2.771, "structure_is_by_analogy": true}, {"formula": "BaAl2O4", "space_group": "P6_3", "share_of_atoms": 0.35, "formation_energy_eV_per_atom": -3.411, "structure_is_from": "the Materials Project"}, {"formula": "BaMoO3", "space_group": "P4/mmm", "share_of_atoms": 0.25, "formation_energy_eV_per_atom": -2.641, "structure_is_by_analogy": true}], "energy_above_that_mixture_meV_per_atom": 59}, "notes_on_the_results": {"notes": ["DFT reaches this structure both by itself and after a learned potential has taken the relaxation's first steps. No distortion of lower symmetry was looked for, except any that an order of spins or orbitals brings, so the crystal may be unstable against one.", "Through its 12 O, Ba shares faces with 6 Ba, 4 Al and 4 Mo, and corners with 12 Ba. Through its 6 O, Al shares faces with 8 Ba, and corners with 6 Mo. Through its 6 O, Mo shares faces with 8 Ba, and corners with 6 Al.", "Occupations of the d shells' natural orbitals, out of 1 for each spin, with U = 2.7 eV on Mo: Mo, majority 0.98, 0.40, 0.36 × 3 and minority 0.37, 0.36, 0.31 × 2, 0.27.", "The electrons with a U may settle in several states, and this is the lowest that a search found in this cell."]}, "run_times": {"relaxation_and_ground_state": ["The learned potential PET-MAD, first guess at the structure, which DFT may not use (10 atoms): 16 s on 4 vCPUs (Intel Xeon).", "r²SCAN+U single point, 14 runs: from 7 s (10 atoms, 5×5×5 k-mesh, light settings) to 24 s (10 atoms, 8×8×8 k-mesh, spin-polarised) on 4 vCPUs (AMD EPYC), summing to 3.5 min.", "r²SCAN+U single point (20 atoms, 108 k-points, spin-polarised, light settings): 11 s on 16 vCPUs (AMD EPYC).", "r²SCAN+U search for the lowest filling of the orbitals, 3 runs (spin-polarised, light settings): from 12 s (20 atoms, 16 k-points) to 49 s (10 atoms, 3×3×3 k-mesh) on 4 vCPUs (AMD EPYC), summing to 1.8 min.", "r²SCAN+U relaxation, 2 runs (10 atoms, spin-polarised): 20 s (75 k-points, 7 steps) and 30 s (144 k-points, 8 steps) on 4 vCPUs (AMD EPYC).", "r²SCAN+U relaxation, 3 runs (spin-polarised): from 6 s (10 atoms, 384 k-points, 2 steps) to 20 s (20 atoms, 192 k-points, 5 steps) on 16 vCPUs (AMD EPYC), summing to 38 s.", "r²SCAN+U single point with band energies, 3 runs (20 atoms, 192 k-points, spin-polarised): from 14 s (bands at 13 k-points) to 30 s (bands at 109 k-points) on 16 vCPUs (AMD EPYC), summing to 60 s.", "Together these used 54 vCPU-minutes."]}}